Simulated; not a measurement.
{"formula": "BaMnO3", "space_group": "P-6m2", "property": "magnetic ordering temperature, exchange couplings and magnons", "method": {"name": "r²SCAN linear response, with a classical Monte Carlo", "program": "The DFT code and UppASD 6.0.2"}, "notes": ["The spins are turned slightly, with all the electrons free to relax, and the energy is mapped on E = −Σ J e·e over pairs of unit vectors, so a positive J favours parallel spins.", "The magnons are from linear spin-wave theory without anisotropy.", "The response leaves out the U with which the crystal was relaxed.", "The Curie–Weiss temperature is much rougher than an ordering temperature, and can have the wrong sign where couplings compete.", "A coupling's neighbours are the number of such pairs that an atom of its first site has, on average.", "With the same couplings, quantum spins S would have mean-field and Curie–Weiss temperatures (S + 1)/S times as large as these classical ones.", "An element's sites are numbered as they come in the structure.", "The remaining notes are on the crystal's structure and ground state.", "In our tests on oxides, the gap in r²SCAN with a U missed measured ones by 0.5 eV on average, and was about as often too wide as too narrow.", "r²SCAN+U can choose the wrong magnetic order, or give one to a crystal that really has none."], "values": {"neel_temperature_K": 178, "mean_field_temperature_K": 351, "curie_weiss_temperature_K": -364, "model_keeps_the_order": true, "magnon_bandwidth_meV": 67, "fastest_magnon_speed_km_per_s": 19, "slowest_magnon_speed_km_per_s": 14, "mean_spins_with_what_they_induce_μB": {"Mn1": 2.88, "Mn2": 2.86, "Mn3": 2.88}, "chief_couplings": [{"pair": "Mn1–Mn1", "distance_Å": 2.45, "neighbours": 1, "spins": "opposed", "J_meV": -65.4}, {"pair": "Mn1–Mn2", "distance_Å": 2.48, "neighbours": 1, "spins": "opposed", "J_meV": -30.7}, {"pair": "Mn1–Mn2", "distance_Å": 4.93, "neighbours": 1, "spins": "parallel", "J_meV": 1.5}, {"pair": "Mn3–Mn3", "distance_Å": 2.54, "neighbours": 1, "spins": "opposed", "J_meV": -14.1}, {"pair": "Mn2–Mn3", "distance_Å": 3.86, "neighbours": 3, "spins": "opposed", "J_meV": -22.5}]}, "measured": ["Measured on BaMnO3 (2H): Néel temperature 59 K.", "Measured on BaMnO3 (9H, R-3m): Néel temperature 350 K (approximate)."], "structure": {"cell": {"a": 5.67, "c": 14.022}, "sites": [["Ba", "1a", 0, 0, 0], ["Ba", "1d", "1/3", "2/3", 0.5], ["Ba", "2g", 0, 0, 0.3341], ["Ba", "2i", "2/3", "1/3", 0.1648], ["Mn", "2h", "1/3", "2/3", 0.0873], ["Mn", "2h", "1/3", "2/3", 0.2642], ["Mn", "2i", "2/3", "1/3", 0.4095], ["O", "3j", 0.4823, 0.5177, 0], ["O", "3k", 0.8111, 0.1889, 0.5], ["O", "6n", 0.1862, 0.8138, 0.1738], ["O", "6n", 0.5004, 0.4996, 0.3355]], "relaxed_in": "r²SCAN+U (U = 1.7 eV on Mn)", "starting_structure": "a calculated one from the Materials Project"}, "ground_state": {"method": "r²SCAN+U", "program": "dft", "energy_above_hull_meV_per_atom": 0, "magnetic_order": "antiferromagnetic"}, "notes_on_the_results": {"notes": ["In this calculation it is an insulator.", "All of one atom's couplings add up to: Mn1 +94.2, Mn2 +97.0, Mn3 +78.6 meV. In such a sum each counts as positive where it favours this order. The model fades them out between 7 and 14 Å, and each sum is of the faded ones, though the chief couplings are given whole. In the model, parallel spins lie 92 meV per spin above this order, with the structure held.", "In the model this order is stable against every small turn, so no spiral, canting or other order lies lower.", "The response is on a k-mesh of 50 points, with a smearing of 0.05 eV.", "For Cr, Mn, Fe and Ni, r²SCAN's couplings are usually too strong (judging by Alaei et al., arXiv:2504.15764). Classical spins order too low, which partly hides that in the temperature."]}, "run_times": {"this_property": ["r²SCAN single point (30 atoms, 50 k-points, spin-polarised, light settings): 22 s on 16 vCPUs (Intel Xeon).", "r²SCAN single point with exchange couplings (30 atoms, 50 k-points, spin-polarised): 2.8 min on 16 vCPUs (Intel Xeon).", "UppASD, classical Heisenberg Monte Carlo temperature scan with the model's ground state and spin waves (6 spins and 518 couplings per cell, supercells of some thousands of spins): 2.3 min on 2 vCPUs (AMD EPYC).", "Together these used 56 vCPU-minutes."]}}